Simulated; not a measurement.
{"material": "amorphous AlN on Si", "family": "amorphous insulators on silicon, germanium and other cubic channels", "design": {"channel": "Si", "host": "Al", "guest": null, "share": 0.2, "nitrogen": 1}, "what": "one periodic stack of amorphous AlN and Si(001), with two interfaces", "formula": "Al83N93OSi88", "method": "A stack is periodic, with two abrupt interfaces on Si(001), and has no native oxide, interlayer, hydrogen or fixed charge. The insulator has just enough extra anions to take the electrons of the faces' cut bonds. The insulator was melted and quenched between the faces by the learned potential PET-MAD, with every mass set to 25 u, under restraints that keep the channel whole, its back bonds free of anions, the anions apart and the film unpolarised. Then r²SCAN relaxed it for up to about eight steps at one k-point, with the channel's inner planes held, and lined up the two sides by the potentials at their atoms. The insulator's edges are medians over 6 cells of the glass alone, which PET-MAD quenched and r²SCAN relaxed. They are from PBE0 with 1/ε∞ of exact exchange, in one snapshot of PET-MAD's zero-point and 300 K vibrations. The channel's edges are HSE06's at r²SCAN's lattice, with the valence edge raised as spin–orbit coupling raises r²SCAN's. The code is our DFT code, but for the channel's lattice and spin–orbit shift and the glass's ε∞, which are VASP's.", "check_against_measurements": {"summary": "This method failed its check, against internal photoemission from one group on 12 channels and photoemission from seven groups on silicon. Between channels, a change in the insulator's conduction edge over the channel's valence edge was 0.68 eV off (root mean square), where 0.5 was allowed and predicting no change gives 0.70. A change of insulator was 0.69 eV off for electrons, against 0.64, and 0.87 for holes, against 0.92. Without silica, both were about twice as far off as predicting no change. Against internal photoemission, the conduction edges of insulators other than silica lay 0.5 eV too low on silicon, on average, and 0.5 eV too high on germanium. Barriers for holes were 0.7 eV too high on average, and Al₂O₃'s and HfO₂'s on silicon 0.9 to 2.3 eV too high. Nine of the alloy channels weren't compared, SiGe among them. The channel's gap, which the barrier for electrons subtracts, is unchecked, as are the density, the permittivity and the bonds.", "properties": {}}, "caveats": ["The potential feels no long-range field, and it sets where the ions near the interface end up, and so the interface's dipole. Melting eight pairs again in r²SCAN moved their mean barriers by up to 0.7 eV, and the standard errors leave that out.", "A stack has a gap if r²SCAN gives it over 0.3 eV at its one k-point. The others are averaged in, and the mean is unsound if they are the majority.", "By our own rule, a cell is partly crystallised if its cations' strongest Bragg peak is over half a perfect crystal's. Glassy ones have 0.15 to 0.4 of it, and some lie between.", "The hybrid's gaps of these glasses can miss those of real films by about 2 eV either way. Silica's is 9.9 eV against a measured 8.9 (Afanas'ev and Stesmans, 2000)."], "why_null": "On silicon, melts by this potential put the conduction edges of Al₂O₃, AlN and ZrO₂ 0.9 to 1.7 eV below those from internal photoemission, so such melts' barriers are left null where the cations are mostly Al or mostly Zr.", "against_photoemission": "In this design's mean, the insulator's conduction edge over the channel's valence edge is 1.86 eV below one group's measured value, and the barrier for holes is 0.30 eV below what follows from that group's gap of the insulator.", "this_stack": {"electron_barrier_ev": null, "hole_barrier_ev": null, "r2scan_gap_at_one_k_point_ev": 0.177}, "mean_of_all_stacks": {"electron_barrier_ev": null, "hole_barrier_ev": null, "percent_with_a_gap": 50.0}, "partly_crystallised": false, "strongest_bragg_peak_of_the_cations": 0.16, "mean_atom_of_the_channel_faces": {"bonds_to_insulator_anions": 1.875, "bonds_to_insulator_cations": 0.625, "bonds_along_the_face": 0.0, "share_with_under_four_bonds": 0.0}, "largest_force_left_ev_angstrom": 0.061, "quench_ps": 13.8, "structure_from_learned_potential": {"lattice_angstrom": [[10.88, 0.0, 0.0], [0.0, 10.88, 0.0], [0.0, 0.0, 33.344]], "sites_fractional": [["Si", 0.971, 0.9678, 0.4051], ["Si", 0.2642, 0.2778, 0.4064], ["Si", 0.9731, 0.4794, 0.4148], ["Si", 0.2506, 0.7474, 0.4097], ["Si", 0.4435, 0.9758, 0.4143], ["Si", 0.7655, 0.2669, 0.4143], ["Si", 0.478, 0.4951, 0.4023], ["Si", 0.76, 0.7647, 0.41], ["Si", 0.1132, 0.3802, 0.3689], ["Si", 0.3609, 0.1197, 0.3667], ["Si", 0.1209, 0.8646, 0.3667], ["Si", 0.3634, 0.6281, 0.3628], ["Si", 0.6263, 0.3728, 0.3693], ["Si", 0.8622, 0.12, 0.3675], ["Si", 0.6086, 0.876, 0.3716], ["Si", 0.8688, 0.6197, 0.37], ["Si", 0.9956, 0.2452, 0.328], ["Si", 0.2419, 0.9947, 0.3258], ["Si", 0.994, 0.7421, 0.3271], ["Si", 0.2413, 0.4959, 0.3255], ["Si", 0.4988, 0.2452, 0.3283], ["Si", 0.7376, 0.9958, 0.3274], ["Si", 0.4997, 0.7504, 0.3263], ["Si", 0.7491, 0.4964, 0.3273], ["Si", 0.125, 0.125, 0.2855], ["Si", 0.375, 0.375, 0.2855], ["Si", 0.125, 0.625, 0.2855], ["Si", 0.375, 0.875, 0.2855], ["Si", 0.625, 0.125, 0.2855], ["Si", 0.875, 0.375, 0.2855], ["Si", 0.625, 0.625, 0.2855], ["Si", 0.875, 0.875, 0.2855], ["Si", 0.0, 0.0, 0.2447], ["Si", 0.25, 0.25, 0.2447], ["Si", 0.0, 0.5, 0.2447], ["Si", 0.25, 0.75, 0.2447], ["Si", 0.5, 0.0, 0.2447], ["Si", 0.75, 0.25, 0.2447], ["Si", 0.5, 0.5, 0.2447], ["Si", 0.75, 0.75, 0.2447], ["Si", 0.125, 0.375, 0.2039], ["Si", 0.375, 0.125, 0.2039], ["Si", 0.125, 0.875, 0.2039], ["Si", 0.375, 0.625, 0.2039], ["Si", 0.625, 0.375, 0.2039], ["Si", 0.875, 0.125, 0.2039], ["Si", 0.625, 0.875, 0.2039], ["Si", 0.875, 0.625, 0.2039], ["Si", 0.0, 0.25, 0.1631], ["Si", 0.25, 0.0, 0.1631], ["Si", 0.0, 0.75, 0.1631], ["Si", 0.25, 0.5, 0.1631], ["Si", 0.5, 0.25, 0.1631], ["Si", 0.75, 0.0, 0.1631], ["Si", 0.5, 0.75, 0.1631], ["Si", 0.75, 0.5, 0.1631], ["Si", 0.125, 0.125, 0.1224], ["Si", 0.375, 0.375, 0.1224], ["Si", 0.125, 0.625, 0.1224], ["Si", 0.375, 0.875, 0.1224], ["Si", 0.625, 0.125, 0.1224], ["Si", 0.875, 0.375, 0.1224], ["Si", 0.625, 0.625, 0.1224], ["Si", 0.875, 0.875, 0.1224], ["Si", 0.0117, 0.995, 0.0801], ["Si", 0.2454, 0.2586, 0.0798], ["Si", 0.0062, 0.4997, 0.0794], ["Si", 0.2464, 0.7543, 0.0833], ["Si", 0.5043, 0.0057, 0.0797], ["Si", 0.7568, 0.2456, 0.0804], ["Si", 0.4998, 0.5072, 0.0811], ["Si", 0.7579, 0.7408, 0.08], ["Si", 0.1354, 0.3895, 0.0339], ["Si", 0.3855, 0.1516, 0.0402], ["Si", 0.144, 0.8764, 0.0367], ["Si", 0.3832, 0.6536, 0.0429], ["Si", 0.6374, 0.3861, 0.0434], ["Si", 0.9013, 0.132, 0.0397], ["Si", 0.6466, 0.882, 0.0414], ["Si", 0.8882, 0.6203, 0.0356], ["Si", 0.9961, 0.2718, 0.9906], ["Si", 0.2971, 0.0049, 0.9985], ["Si", 0.0018, 0.7648, 0.9936], ["Si", 0.2888, 0.5215, 0.9965], ["Si", 0.4994, 0.301, 0.998], ["Si", 0.8005, 0.9839, 0.0007], ["Si", 0.4957, 0.7977, 0.9997], ["Si", 0.7789, 0.4643, 0.9947], ["Al", 0.0752, 0.5121, 0.6228], ["N", 0.7279, 0.5806, 0.7706], ["N", 0.2483, 0.2191, 0.4558], ["N", 0.4481, 0.0649, 0.8146], ["Al", 0.2296, 0.2847, 0.857], ["Al", 0.3797, 0.6885, 0.9212], ["N", 0.6186, 0.8562, 0.7711], ["Al", 0.3583, 0.9488, 0.9244], ["Al", 0.5614, 0.2503, 0.7257], ["N", 0.1966, 0.9758, 0.5083], ["N", 0.8746, 0.7904, 0.8115], ["N", 0.5317, 0.7895, 0.6568], ["Al", 0.5649, 0.6669, 0.7731], ["N", 0.9952, 0.2747, 0.7525], ["Al", 0.3198, 0.2013, 0.6838], ["N", 0.4865, 0.0486, 0.9044], ["Al", 0.0651, 0.5377, 0.8579], ["Al", 0.8616, 0.4223, 0.5824], ["Al", 0.1199, 0.8102, 0.6389], ["Al", 0.9627, 0.8326, 0.7603], ["N", 0.9671, 0.5135, 0.9131], ["N", 0.2814, 0.8381, 0.6473], ["Al", 0.828, 0.8361, 0.479], ["N", 0.195, 0.4984, 0.7294], ["Al", 0.9334, 0.8007, 0.8671], ["Al", 0.876, 0.8833, 0.6712], ["N", 0.9793, 0.1366, 0.8258], ["Al", 0.0915, 0.3623, 0.7161], ["N", 0.0316, 0.5059, 0.4625], ["Al", 0.8752, 0.1078, 0.4724], ["Al", 0.6265, 0.0712, 0.4854], ["N", 0.2849, 0.2376, 0.5399], ["Al", 0.2121, 0.7611, 0.8536], ["N", 0.1025, 0.7336, 0.7518], ["Al", 0.0092, 0.2745, 0.6484], ["Al", 0.6747, 0.2916, 0.5085], ["N", 0.7395, 0.0383, 0.9542], ["N", 0.6475, 0.8933, 0.576], ["Al", 0.7232, 0.1737, 0.7949], ["Al", 0.2015, 0.3225, 0.4993], ["Al", 0.5669, 0.0461, 0.954], ["Al", 0.9327, 0.3756, 0.4844], ["N", 0.3958, 0.6685, 0.5782], ["Al", 0.7535, 0.2218, 0.9465], ["N", 0.9051, 0.1634, 0.6721], ["N", 0.6192, 0.1412, 0.6228], ["Al", 0.792, 0.4194, 0.673], ["N", 0.7358, 0.5266, 0.8616], ["N", 0.9458, 0.9678, 0.8856], ["N", 0.061, 0.6618, 0.6575], ["N", 0.7465, 0.5886, 0.677], ["Al", 0.7759, 0.661, 0.7259], ["Al", 0.1329, 0.1018, 0.4754], ["Al", 0.9785, 0.3428, 0.9065], ["Al", 0.705, 0.4048, 0.769], ["N", 0.0269, 0.9454, 0.657], ["N", 0.843, 0.8143, 0.7206], ["Al", 0.4809, 0.8195, 0.5573], ["Al", 0.7364, 0.8929, 0.8098], ["Al", 0.886, 0.6276, 0.6465], ["Al", 0.0735, 0.6369, 0.9323], ["N", 0.982, 0.4291, 0.6706], ["Al", 0.4837, 0.9752, 0.7656], ["N", 0.5864, 0.2783, 0.7784], ["Al", 0.8089, 0.5885, 0.9109], ["N", 0.9103, 0.8149, 0.5285], ["N", 0.7121, 0.522, 0.9531], ["Al", 0.9389, 0.2169, 0.5535], ["N", 0.4411, 0.9384, 0.9795], ["N", 0.0769, 0.3593, 0.859], ["N", 0.57, 0.2577, 0.863], ["Al", 0.4148, 0.464, 0.4742], ["N", 0.1807, 0.0937, 0.5974], ["Al", 0.0925, 0.8455, 0.5302], ["N", 0.2425, 0.0365, 0.9529], ["N", 0.2438, 0.5766, 0.9474], ["Al", 0.5509, 0.551, 0.953], ["N", 0.7288, 0.969, 0.6645], ["Al", 0.5728, 0.5694, 0.8619], ["N", 0.4957, 0.0731, 0.451], ["Al", 0.4744, 0.2275, 0.9082], ["N", 0.4942, 0.6083, 0.8177], ["Al", 0.9793, 0.1094, 0.7734], ["Al", 0.0518, 0.0713, 0.6941], ["N", 0.0731, 0.7095, 0.8804], ["N", 0.008, 0.0565, 0.4445], ["N", 0.0732, 0.8383, 0.5859], ["N", 0.4684, 0.8081, 0.5037], ["Al", 0.5668, 0.078, 0.8564], ["N", 0.2677, 0.4848, 0.5006], ["Al", 0.3884, 0.4934, 0.6063], ["Al", 0.2673, 0.6, 0.5464], ["N", 0.2194, 0.6052, 0.8272], ["N", 0.194, 0.7213, 0.5113], ["Al", 0.1868, 0.2887, 0.5843], ["N", 0.1866, 0.9056, 0.8213], ["Al", 0.3779, 0.8986, 0.6896], ["Al", 0.6096, 0.3059, 0.613], ["N", 0.0281, 0.2293, 0.5038], ["N", 0.4928, 0.5793, 0.4455], ["N", 0.7106, 0.7333, 0.4577], ["Al", 0.8314, 0.6012, 0.8145], ["Al", 0.5638, 0.0597, 0.6685], ["N", 0.0582, 0.9856, 0.7454], ["Al", 0.5524, 0.7145, 0.4693], ["N", 0.7189, 0.0437, 0.8358], ["Al", 0.8469, 0.9025, 0.9284], ["Al", 0.9352, 0.7362, 0.5771], ["Al", 0.1667, 0.6031, 0.4718], ["Al", 0.0775, 0.0243, 0.8522], ["N", 0.7996, 0.3224, 0.8099], ["N", 0.7242, 0.3347, 0.7155], ["N", 0.8468, 0.325, 0.9819], ["Al", 0.5636, 0.0494, 0.5773], ["N", 0.8816, 0.8554, 0.4251], ["N", 0.1504, 0.2218, 0.6819], ["N", 0.3902, 0.3694, 0.4216], ["N", 0.5006, 0.7078, 0.9595], ["N", 0.3339, 0.3512, 0.8199], ["Al", 0.3123, 0.005, 0.8417], ["N", 0.7595, 0.3662, 0.6217], ["Al", 0.1954, 0.8874, 0.7645], ["N", 0.3156, 0.2918, 0.9095], ["Al", 0.3911, 0.7165, 0.632], ["Al", 0.4322, 0.228, 0.4568], ["N", 0.5701, 0.0699, 0.7235], ["N", 0.2126, 0.1113, 0.8702], ["Al", 0.7113, 0.9629, 0.7291], ["N", 0.4099, 0.5602, 0.656], ["N", 0.3399, 0.8648, 0.4316], ["Al", 0.1964, 0.1694, 0.9252], ["Al", 0.556, 0.6294, 0.6802], ["Al", 0.7985, 0.9458, 0.5498], ["N", 0.3471, 0.9047, 0.7423], ["N", 0.7732, 0.9915, 0.497], ["N", 0.8999, 0.8792, 0.9808], ["Al", 0.7256, 0.3458, 0.8602], ["N", 0.4042, 0.9781, 0.5737], ["N", 0.8247, 0.3518, 0.5312], ["Al", 0.1252, 0.6368, 0.7073], ["Al", 0.8503, 0.2228, 0.722], ["Al", 0.454, 0.2776, 0.5429], ["Al", 0.3107, 0.8469, 0.488], ["N", 0.4633, 0.5423, 0.9026], ["Al", 0.3421, 0.445, 0.9261], ["Al", 0.4682, 0.2568, 0.8156], ["N", 0.8833, 0.0695, 0.5819], ["N", 0.3289, 0.819, 0.8908], ["N", 0.8111, 0.0855, 0.7548], ["Al", 0.8605, 0.1049, 0.8645], ["N", 0.3903, 0.0568, 0.6641], ["N", 0.4229, 0.4343, 0.9786], ["N", 0.0147, 0.3114, 0.5931], ["O", 0.8348, 0.7792, 0.6268], ["Al", 0.3571, 0.5156, 0.8202], ["N", 0.8122, 0.7567, 0.9032], ["N", 0.9315, 0.5735, 0.594], ["N", 0.8721, 0.3687, 0.4311], ["N", 0.422, 0.317, 0.7024], ["N", 0.4967, 0.5941, 0.7295], ["Al", 0.7902, 0.1102, 0.6334], ["Al", 0.9737, 0.3346, 0.8105], ["Al", 0.3791, 0.4851, 0.7087], ["N", 0.5704, 0.2265, 0.9574], ["Al", 0.0351, 0.003, 0.6033], ["Al", 0.3094, 0.9937, 0.6205], ["N", 0.5095, 0.3391, 0.4937], ["N", 0.7322, 0.2028, 0.4615], ["N", 0.4803, 0.3674, 0.5877], ["N", 0.5899, 0.1563, 0.535], ["Al", 0.6688, 0.8455, 0.6294], ["N", 0.2189, 0.4704, 0.5927], ["Al", 0.2708, 0.066, 0.5495], ["N", 0.9818, 0.5244, 0.8067], ["N", 0.0592, 0.2465, 0.9452], ["N", 0.824, 0.2509, 0.8959], ["Al", 0.1243, 0.5864, 0.782]]}, "structure_after_r2scan": {"lattice_angstrom": [[10.88, 0.0, 0.0], [0.0, 10.88, 0.0], [0.0, 0.0, 33.344]], "sites_fractional": [["Si", 0.972, 0.9714, 0.4078], ["Si", 0.2631, 0.2748, 0.4093], ["Si", 0.971, 0.4793, 0.4179], ["Si", 0.2493, 0.734, 0.4108], ["Si", 0.4363, 0.9694, 0.4148], ["Si", 0.77, 0.2621, 0.4147], ["Si", 0.4751, 0.491, 0.4049], ["Si", 0.7507, 0.7703, 0.4093], ["Si", 0.1131, 0.3795, 0.37], ["Si", 0.3589, 0.1196, 0.3669], ["Si", 0.1209, 0.8617, 0.3693], ["Si", 0.364, 0.6227, 0.3629], ["Si", 0.6279, 0.3723, 0.3706], ["Si", 0.8674, 0.121, 0.3666], ["Si", 0.603, 0.878, 0.3698], ["Si", 0.8691, 0.6232, 0.371], ["Si", 0.9973, 0.2467, 0.3278], ["Si", 0.2398, 0.9926, 0.3269], ["Si", 0.9946, 0.7434, 0.3277], ["Si", 0.2408, 0.4935, 0.3259], ["Si", 0.4993, 0.2456, 0.3289], ["Si", 0.7396, 0.9966, 0.3276], ["Si", 0.4967, 0.7474, 0.3262], ["Si", 0.7488, 0.4974, 0.3283], ["Si", 0.125, 0.125, 0.2855], ["Si", 0.375, 0.375, 0.2855], ["Si", 0.125, 0.625, 0.2855], ["Si", 0.375, 0.875, 0.2855], ["Si", 0.625, 0.125, 0.2855], ["Si", 0.875, 0.375, 0.2855], ["Si", 0.625, 0.625, 0.2855], ["Si", 0.875, 0.875, 0.2855], ["Si", 0.0, 0.0, 0.2447], ["Si", 0.25, 0.25, 0.2447], ["Si", 0.0, 0.5, 0.2447], ["Si", 0.25, 0.75, 0.2447], ["Si", 0.5, 0.0, 0.2447], ["Si", 0.75, 0.25, 0.2447], ["Si", 0.5, 0.5, 0.2447], ["Si", 0.75, 0.75, 0.2447], ["Si", 0.125, 0.375, 0.2039], ["Si", 0.375, 0.125, 0.2039], ["Si", 0.125, 0.875, 0.2039], ["Si", 0.375, 0.625, 0.2039], ["Si", 0.625, 0.375, 0.2039], ["Si", 0.875, 0.125, 0.2039], ["Si", 0.625, 0.875, 0.2039], ["Si", 0.875, 0.625, 0.2039], ["Si", 0.0, 0.25, 0.1631], ["Si", 0.25, 0.0, 0.1631], ["Si", 0.0, 0.75, 0.1631], ["Si", 0.25, 0.5, 0.1631], ["Si", 0.5, 0.25, 0.1631], ["Si", 0.75, 0.0, 0.1631], ["Si", 0.5, 0.75, 0.1631], ["Si", 0.75, 0.5, 0.1631], ["Si", 0.125, 0.125, 0.1224], ["Si", 0.375, 0.375, 0.1224], ["Si", 0.125, 0.625, 0.1224], ["Si", 0.375, 0.875, 0.1224], ["Si", 0.625, 0.125, 0.1224], ["Si", 0.875, 0.375, 0.1224], ["Si", 0.625, 0.625, 0.1224], ["Si", 0.875, 0.875, 0.1224], ["Si", 0.0114, 0.9932, 0.0805], ["Si", 0.2465, 0.2554, 0.0804], ["Si", 0.0048, 0.4978, 0.0797], ["Si", 0.2467, 0.7529, 0.0835], ["Si", 0.5043, 0.0043, 0.0801], ["Si", 0.7559, 0.2441, 0.0812], ["Si", 0.5009, 0.5055, 0.0814], ["Si", 0.7585, 0.7396, 0.0805], ["Si", 0.1324, 0.3827, 0.0351], ["Si", 0.3823, 0.1444, 0.0403], ["Si", 0.1399, 0.872, 0.0372], ["Si", 0.3802, 0.6462, 0.0434], ["Si", 0.6338, 0.3798, 0.0439], ["Si", 0.8938, 0.1252, 0.0408], ["Si", 0.6432, 0.8769, 0.0423], ["Si", 0.8843, 0.6168, 0.0365], ["Si", 0.9915, 0.265, 0.9916], ["Si", 0.2927, 0.996, 0.9991], ["Si", 0.0003, 0.7566, 0.9942], ["Si", 0.2839, 0.5115, 0.9975], ["Si", 0.4953, 0.2916, 0.9991], ["Si", 0.7964, 0.9756, 0.001], ["Si", 0.4913, 0.791, 0.0011], ["Si", 0.775, 0.4594, 0.9958], ["Al", 0.0647, 0.4952, 0.6222], ["N", 0.7212, 0.5679, 0.7715], ["N", 0.2458, 0.2119, 0.4571], ["N", 0.4427, 0.0549, 0.8155], ["Al", 0.224, 0.2751, 0.8582], ["Al", 0.3714, 0.675, 0.9231], ["N", 0.6131, 0.844, 0.7722], ["Al", 0.3526, 0.9381, 0.9245], ["Al", 0.5554, 0.2379, 0.7267], ["N", 0.1878, 0.9706, 0.5093], ["N", 0.8689, 0.7781, 0.8125], ["N", 0.5227, 0.777, 0.6586], ["Al", 0.5577, 0.6533, 0.7741], ["N", 0.9883, 0.2615, 0.7534], ["Al", 0.3128, 0.1868, 0.6849], ["N", 0.4819, 0.0381, 0.9058], ["Al", 0.0622, 0.5272, 0.8572], ["Al", 0.8514, 0.4049, 0.5826], ["Al", 0.1117, 0.795, 0.6393], ["Al", 0.9565, 0.8199, 0.7607], ["N", 0.96, 0.5023, 0.9159], ["N", 0.273, 0.8223, 0.6488], ["Al", 0.811, 0.8156, 0.4821], ["N", 0.1893, 0.4858, 0.7299], ["Al", 0.9277, 0.7887, 0.8679], ["Al", 0.8694, 0.869, 0.6719], ["N", 0.9745, 0.1266, 0.8267], ["Al", 0.085, 0.3487, 0.7171], ["N", 0.0275, 0.5049, 0.4652], ["Al", 0.8206, 0.0488, 0.4607], ["Al", 0.5675, 0.9962, 0.4974], ["N", 0.2864, 0.2255, 0.5428], ["Al", 0.2066, 0.7497, 0.8546], ["N", 0.0959, 0.7206, 0.7516], ["Al", 0.0016, 0.2609, 0.6499], ["Al", 0.6701, 0.2513, 0.5058], ["N", 0.7349, 0.0295, 0.9551], ["N", 0.6383, 0.8815, 0.5788], ["Al", 0.7173, 0.1611, 0.7956], ["Al", 0.2057, 0.3146, 0.5025], ["Al", 0.5615, 0.0372, 0.9551], ["Al", 0.9345, 0.3598, 0.486], ["N", 0.3943, 0.6609, 0.5778], ["Al", 0.7482, 0.2134, 0.9474], ["N", 0.8988, 0.1479, 0.6732], ["N", 0.6136, 0.1297, 0.6254], ["Al", 0.7864, 0.4077, 0.6745], ["N", 0.7306, 0.5156, 0.8628], ["N", 0.9414, 0.9566, 0.8864], ["N", 0.0514, 0.6469, 0.6575], ["N", 0.7384, 0.5773, 0.6779], ["Al", 0.7669, 0.6501, 0.7268], ["Al", 0.1185, 0.1054, 0.4788], ["Al", 0.9733, 0.3333, 0.9071], ["Al", 0.6991, 0.3922, 0.7699], ["N", 0.0196, 0.9308, 0.6574], ["N", 0.8352, 0.8028, 0.7216], ["Al", 0.4749, 0.8116, 0.5598], ["Al", 0.7311, 0.881, 0.8107], ["Al", 0.8774, 0.6142, 0.6466], ["Al", 0.0695, 0.6244, 0.9332], ["N", 0.9742, 0.4153, 0.6723], ["Al", 0.478, 0.963, 0.7666], ["N", 0.5806, 0.266, 0.7793], ["Al", 0.8032, 0.5786, 0.9118], ["N", 0.9032, 0.8027, 0.529], ["N", 0.7059, 0.5136, 0.9544], ["Al", 0.9369, 0.2056, 0.5528], ["N", 0.4366, 0.9301, 0.981], ["N", 0.0712, 0.35, 0.8601], ["N", 0.5646, 0.2465, 0.8642], ["Al", 0.417, 0.4521, 0.4771], ["N", 0.172, 0.0813, 0.5986], ["Al", 0.0877, 0.8348, 0.5306], ["N", 0.2369, 0.0252, 0.9536], ["N", 0.238, 0.5643, 0.9484], ["Al", 0.544, 0.5393, 0.9548], ["N", 0.722, 0.9548, 0.666], ["Al", 0.5669, 0.5552, 0.8632], ["N", 0.4824, 0.0571, 0.4538], ["Al", 0.4693, 0.2164, 0.9092], ["N", 0.4884, 0.5956, 0.8193], ["Al", 0.9731, 0.0966, 0.7742], ["Al", 0.0455, 0.0568, 0.6946], ["N", 0.0663, 0.6947, 0.881], ["N", 0.9897, 0.0555, 0.4502], ["N", 0.0662, 0.8237, 0.5861], ["N", 0.4769, 0.8331, 0.5043], ["Al", 0.561, 0.0669, 0.8575], ["N", 0.2687, 0.4772, 0.5022], ["Al", 0.3808, 0.4766, 0.6073], ["Al", 0.2653, 0.5907, 0.5471], ["N", 0.213, 0.594, 0.8275], ["N", 0.1988, 0.7165, 0.5116], ["Al", 0.1768, 0.2749, 0.584], ["N", 0.1802, 0.8945, 0.8224], ["Al", 0.3724, 0.882, 0.6907], ["Al", 0.6029, 0.2949, 0.6159], ["N", 0.0475, 0.2416, 0.5092], ["N", 0.4811, 0.5764, 0.4486], ["N", 0.6992, 0.7222, 0.4551], ["Al", 0.8262, 0.5889, 0.8149], ["Al", 0.5568, 0.0455, 0.6703], ["N", 0.0519, 0.9726, 0.7462], ["Al", 0.5388, 0.7197, 0.4669], ["N", 0.7132, 0.0322, 0.8369], ["Al", 0.843, 0.8937, 0.9289], ["Al", 0.9282, 0.7223, 0.5774], ["Al", 0.1686, 0.5944, 0.4724], ["Al", 0.0718, 0.0132, 0.8528], ["N", 0.7931, 0.3104, 0.8109], ["N", 0.7186, 0.3214, 0.7167], ["N", 0.8431, 0.3195, 0.9834], ["Al", 0.5531, 0.0375, 0.5818], ["N", 0.8541, 0.8803, 0.4274], ["N", 0.1438, 0.208, 0.6831], ["N", 0.3907, 0.3633, 0.4234], ["N", 0.4896, 0.6946, 0.9627], ["N", 0.3286, 0.3398, 0.821], ["Al", 0.3043, 0.9983, 0.8408], ["N", 0.7521, 0.3556, 0.6234], ["Al", 0.1891, 0.8742, 0.7651], ["N", 0.3102, 0.2802, 0.9109], ["Al", 0.3847, 0.7036, 0.6324], ["Al", 0.4327, 0.2163, 0.4582], ["N", 0.5643, 0.0571, 0.7249], ["N", 0.2066, 0.1013, 0.8709], ["Al", 0.7064, 0.9506, 0.73], ["N", 0.4028, 0.5474, 0.6563], ["N", 0.3452, 0.8479, 0.4329], ["Al", 0.1912, 0.158, 0.926], ["Al", 0.548, 0.6158, 0.6811], ["Al", 0.7876, 0.9347, 0.5511], ["N", 0.3415, 0.8914, 0.7435], ["N", 0.7368, 0.9615, 0.4991], ["N", 0.8973, 0.8721, 0.9819], ["Al", 0.7208, 0.3345, 0.861], ["N", 0.3948, 0.9642, 0.5763], ["N", 0.8178, 0.3247, 0.5313], ["Al", 0.1181, 0.623, 0.707], ["Al", 0.8446, 0.2094, 0.7228], ["Al", 0.4529, 0.263, 0.5446], ["Al", 0.3048, 0.8493, 0.4892], ["N", 0.459, 0.5307, 0.9046], ["Al", 0.3369, 0.4332, 0.9273], ["Al", 0.4632, 0.2453, 0.8165], ["N", 0.8773, 0.0563, 0.5819], ["N", 0.3219, 0.8048, 0.8929], ["N", 0.8054, 0.0728, 0.756], ["Al", 0.8551, 0.0941, 0.8652], ["N", 0.383, 0.0419, 0.6656], ["N", 0.4164, 0.4232, 0.9804], ["N", 0.0065, 0.2997, 0.5953], ["O", 0.8269, 0.7659, 0.6272], ["Al", 0.3504, 0.5043, 0.8202], ["N", 0.806, 0.7473, 0.9046], ["N", 0.9211, 0.5589, 0.5939], ["N", 0.8746, 0.364, 0.4318], ["N", 0.4159, 0.3031, 0.7027], ["N", 0.4888, 0.5811, 0.7305], ["Al", 0.7845, 0.0957, 0.6344], ["Al", 0.9671, 0.3218, 0.811], ["Al", 0.3725, 0.4716, 0.7091], ["N", 0.5663, 0.2173, 0.9585], ["Al", 0.0277, 0.9886, 0.6036], ["Al", 0.2986, 0.9795, 0.6224], ["N", 0.5096, 0.3235, 0.4953], ["N", 0.7267, 0.1865, 0.4569], ["N", 0.4767, 0.3546, 0.5892], ["N", 0.572, 0.1297, 0.5362], ["Al", 0.6615, 0.8309, 0.6315], ["N", 0.2116, 0.4594, 0.5926], ["Al", 0.2651, 0.0563, 0.5513], ["N", 0.9763, 0.5117, 0.8067], ["N", 0.0549, 0.2377, 0.9466], ["N", 0.8201, 0.2408, 0.897], ["Al", 0.1186, 0.5744, 0.7818]]}, "definitions": "The barrier for holes is the channel's valence edge less the insulator's, and that for electrons is the insulator's conduction edge less the channel's. By our own rule, the glass's valence edge passes over one filled level for every 20 anions, which in oxides usually puts it 0.2 to 0.7 eV under the highest, and with nitrogen can put it further. Its conduction edge passes over up to as many empty levels that are spread over fewer than ten atoms.", "run_times": ["r²SCAN and HSE06 on the channel's crystal in our DFT code (8 atoms): 26 s on 16 vCPUs (Intel Xeon).", "melt, quench and vibrations of the glass with PET-MAD, 6 runs (142 atoms): 3,089 to 3,964 s each on 4 vCPUs (AMD EPYC).", "r²SCAN relaxation of the glass in our DFT code, 6 runs (142 atoms): 77 to 174 s each on 16 vCPUs (AMD EPYC, Intel Xeon).", "levels of the glass in our DFT code, once with HSE06 and twice with dielectric-dependent PBE0, 6 runs (142 atoms): 147 to 551 s each on 16 vCPUs (AMD EPYC, Intel Xeon).", "melt and quench of the insulator on the channel with PET-MAD, 10 runs (265 atoms): 791 to 3,339 s each on 16 vCPUs (AMD EPYC, Intel Xeon).", "r²SCAN relaxation of the stack in our DFT code, 10 runs (265 atoms): 75 to 267 s each on 16 vCPUs (AMD EPYC, Intel Xeon)."]}